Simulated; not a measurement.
{"formula": "Y2Au12Si7", "space_group": "P-3", "property": "orbital make-up of the electronic states", "method": {"name": "r²SCAN, with Löwdin's projections of the states", "program": "our DFT code", "known_error": "In our tests on 61 crystals, our DFT code and VASP agreed within 0.05 eV on a centre and 1 point on a share nine times in ten, but another choice of orbitals often changes a share by 10 to 60% of itself, and typically moves a centre by 0.1 eV, or by 0.3 for an early metal's d and 0.7 for a metal's p."}, "notes": ["Our DFT code projects the states on free atoms' orbitals, made orthogonal by Löwdin's method, and our own script averages over energy, so counts and shares are approximate.", "A shell's centre is the mean energy of the middle 80% of its filled states, over all its element's atoms, and its marks are the means around their 10% and 90% points. Its count includes its share of the bonds, so a formally empty shell has one too.", "Energies are from the Fermi level, and states are counted down to −12 eV, or −17 for Y 4d and Si 3p. A shell may have gaps between its marks, so its centre is a mean and needn't be a level. Weight in a distant band can pull a mark far out, and the centre too.", "Densities of states are of both spins, and are converged to about 5%, except beside narrow peaks and in dips. Those at the Fermi level are averaged over about 0.1 eV, so beside a steep edge they take in its tail.", "The rest of the states lies in shells that aren't named, such as most elements' outer s, or in no orbital, as between the atoms. Most metals' empty p shells aren't projected on, so their neighbours' counts and shares take in part of that weight.", "The d shell of Y is wide enough to take in part of the neighbours' states, so its weight in the filled states and at the Fermi level can be too high.", "These states are calculated without spin–orbit coupling, which would split Au 5d."], "structure": {"cell": {"a": 10.093, "c": 4.297}, "sites": [["Y", "2d", "1/3", "2/3", 0.257], ["Au", "6g", 0.078, 0.4631, 0.7443], ["Au", "6g", 0.1259, 0.2666, 0.2849], ["Si", "1a", 0, 0, 0], ["Si", "6g", 0.1127, 0.7166, 0.78]], "relaxed_in": "r²SCAN", "starting_structure": "a calculated one from the Alexandria database"}, "values": {"filled_shells": {"Y 4d": {"electrons_per_atom": 2.1, "centre_eV": -3.12, "lower_mark_eV": -8.1, "upper_mark_eV": -0.5}, "Au 5d": {"electrons_per_atom": 9.6, "centre_eV": -5.57, "lower_mark_eV": -7.2, "upper_mark_eV": -3.7}, "Si 3p": {"electrons_per_atom": 3.1, "centre_eV": -4.42, "lower_mark_eV": -7.7, "upper_mark_eV": -0.8}}, "states_at_the_fermi_level_per_eV_per_atom": 0.29, "mean_states_per_eV_per_atom_in_ranges_from_the_fermi_level": {"−1.5 to 0 eV": 0.36, "−0.3 to 0 eV": 0.29, "0 to 0.3 eV": 0.29, "0 to 1.5 eV": 0.33}, "shares_at_the_fermi_level_percent": {"Si 3p": 42, "Au 5d": 18, "Y 4d": 14, "the rest": 26}, "states_at_the_fermi_level_per_eV_per_atom_of_its_element": {"Y 4d": 0.42, "Au 5d": 0.091, "Si 3p": 0.37}}, "ground_state": {"method": "r²SCAN", "program": "our DFT code", "energy_above_hull_meV_per_atom": 100, "magnetic_order": "none"}, "notes_on_the_results": {"notes": ["Within 1.5 eV of the Fermi level the density of states, per eV and atom and averaged over about 0.1 eV, is highest (0.44) at −1.15 eV. Within 1.5 eV of the Fermi level it is lowest (0.28) at +0.10 eV."]}, "run_times": {"this_property": ["Our DFT code, r²SCAN single point with density of states (21 atoms, 128 k-points, 960-point k-mesh for the density of states): 82 s on 16 vCPUs (Intel Xeon)."]}}